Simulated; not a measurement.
{"formula": "Ni12IrZn3", "space_group": "P4/mmm", "property": "plasma frequency and Fermi velocity", "method": {"name": "r²SCAN", "program": "The DFT code and BoltzTraP2 26.3.1", "known_error": "In our tests on 28 metals, its plasma frequencies missed the measured ones by 13% in the median and were mostly too high, most of all in the magnets Fe and FeSn, at 1.7 and 2.6 times the measured."}, "notes": ["BoltzTraP2 interpolated the bands from 760 irreducible k-points. The sums over the Fermi surface are at 300 K, without spin–orbit coupling. The plasma frequency is Drude's, unscreened. All electrons are taken to have one mean free path λ, which isn't calculated. Correlations that make electrons heavier are left out.", "These are the figures of the magnetic order that is given, and can change much with that order.", "The remaining notes are on the crystal's structure and ground state.", "The magnetic orders were compared without spin–orbit coupling, which is strong on Ir, and can change which is lowest.", "r²SCAN can give a metal moments that are too large, or that the real one lacks, and can choose the wrong order."], "structure": {"cell": {"a": 3.563, "c": 14.061}, "sites": [["Ni", "1a", 0, 0, 0], ["Ni", "1b", 0, 0, 0.5], ["Ni", "2g", 0, 0, 0.2514], ["Ni", "4i", 0, 0.5, 0.1272], ["Ni", "4i", 0, 0.5, 0.376], ["Ir", "1c", 0.5, 0.5, 0], ["Zn", "1d", 0.5, 0.5, 0.5], ["Zn", "2h", 0.5, 0.5, 0.2537]], "relaxed_in": "r²SCAN", "starting_structure": "a calculated one from the Alexandria database"}, "values": {"plasma_frequency_eV": 3.97, "rms_fermi_velocity_1e5_m_per_s": 2.94, "resistivity_times_mean_free_path_1e-16_ohm_m2": 11.3, "lowest_plasma_frequency_eV": 3.27, "highest_plasma_frequency_eV": 4.27, "resistivity_times_mean_free_path_along_best_axis_1e-16_ohm_m2": 9.44, "resistivity_times_mean_free_path_along_worst_axis_1e-16_ohm_m2": 18.8, "spin_polarisation_of_current_percent": 26}, "ground_state": {"method": "r²SCAN", "program": "dft", "energy_above_hull_meV_per_atom": 15, "magnetic_order": "ferromagnetic"}, "notes_on_the_results": {"notes": ["The plasma frequency is 4.27 eV in the ab plane and 3.27 along c, with a root mean square of 3.97.", "The resistivity times λ is 9.44 × 10⁻¹⁶ Ω m² in the ab plane and 18.8 along c, with a harmonic mean of 11.3.", "The mean plasma frequency is 3.14 eV for the majority spin and 2.42 eV for the minority spin, which add in squares. In these sums the two spins have 0.15 and 0.63 states per eV and atom, with root-mean-square velocities of 5.26 and 2.00 × 10⁵ m/s. With one relaxation time, the current's spin polarisation is 26%, in favour of the majority spin."]}, "run_times": {"this_property": ["r²SCAN single point with band energies, 13 runs (16 atoms, 1,176 k-points, spin-polarised): from 31 s (bands at 56 k-points) to 2.6 min (bands at 160 k-points) on 16 vCPUs, summing to 13 min.", "BoltzTraP2, band interpolation and Boltzmann transport, 4 runs (16 atoms, 29 bands): from 11 s (56 irreducible k-points) to 21 s (760 irreducible k-points) on 4 vCPUs (Intel Xeon), summing to 65 s.", "Together these used 3.5 vCPU-hours."]}}